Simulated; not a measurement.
{"material": "amorphous SiO₂/largely crystalline HfO₂ with an oxide layer of Ca", "family": "dipole layers between amorphous silica and largely crystalline hafnia", "design": {"dopant": "Ca", "codopant": null, "share": 50}, "added_cations_1e14_per_cm2": {"Ca": 7.26}, "method": "Learned potentials made this structure. NEP89 quenched the two films, and PET-MAD relaxed them, and then, with every mass set to 25 u, melted the middle of the stack at 5000 K, held it at 3200 K for 4.5 ps, cooled it to 1400 K in 9 ps and then to 100 K, and relaxed it. r²SCAN at 500 eV (PAW, Γ point, dipole correction) then relaxed it for up to 12 steps, towards 0.12 eV/Å. Atoms tagged 0 stayed where the potentials put them, and those tagged 2 moved as one body. The undoped stacks' and crystalline oxides' values were calculated beforehand in the DFT code, with the same PAW files. A threshold shift is the vacuum step of a blank, which is the same stack with a layer of HfO₂, less this stack's.", "check_against_measurements": "This method missed its check: for six elements, differences between mean shifts were 0.32 V off, where 0.25 was allowed and predicting no change gives 0.44. That supports a large change's direction, and not its size. The other quantities are unchecked. No measured shift was compared for Ca.", "limits": "There is no silicon channel, gate metal or fixed charge, and the layer was put at the interface by hand. The potentials have no explicit long-range electrostatics. PET-MAD's energies favour large dipoles more than r²SCAN's do, so it probably exaggerates differences between layers. The slab's free faces can set its gap. The melt's height is fixed by an assumed volume for each oxide, which the added thickness mostly repeats.", "note": "This is one small glass. Its step scatters from glass to glass by 0.6 to 1.2 V, depending on the layer, so only the mean of many is a prediction. A state's shares are as the DFT code divides it among the atoms, and another division would give other shares.", "zero_of_the_shifts": "The blank only adds HfO₂ to HfO₂, which should shift nothing, yet its vacuum step lies 0.26 ± 0.05 V from that of the stack with no layer, for an unknown cause. So the zero of these shifts is unsure by about that much, and those from the blank were mostly more negative than the measured ones.", "threshold_shift_of_all_cells_V": {"mean": -0.842, "standard_error": 0.079, "cells": 128, "mean_from_the_stack_with_no_layer": -0.578}, "r2SCAN": {"vacuum_step_hafnia_less_silica_eV": -0.026, "slab_gap_eV": 3.805, "highest_filled_state_shares": {"O": 0.94, "Si": 0.0, "Hf": 0.05, "Ca": 0.01}, "lowest_empty_state_shares": {"O": 0.69, "Si": 0.15, "Hf": 0.06, "Ca": 0.1}, "threshold_shift_V": -1.264, "largest_force_left_eV_per_angstrom": 0.109, "dopants": {"Ca": {"effective_coordination_number": 4.82, "oxygen_bond_angstrom": 2.349, "share_of_its_oxygens_on_Si": 0.25, "share_of_its_oxygens_on_Hf": 0.81}}, "Si_O_Si_bridges": 45, "oxygens_on_one_Si": 6, "O_O_bonds": 0}, "structure_from_the_learned_potentials": {"cell_angstrom": [10.5, 10.5, 29.0], "elements": "O O O Si O Si Si Si Si O O O Si O O Si O O Si O Si O O Si O Si O Si O Si O O O O O Si O O Si O Si O O O O O O Si O O O O O O O Si O Si Si Si Si O Si O O O O O Si O O O O Hf O Hf Hf O O O O O O O O O Hf Hf O O O Hf O Hf O O O O Hf O Hf O O O Hf O Hf Hf O O O O Hf Hf Hf O Hf Hf O Hf O O O Hf Hf Hf O O O Hf O Hf O O O O O O O O Hf O O O O O O O Ca Ca Ca Ca O O Ca Ca Ca Ca O O", "tags": "1010011110010111110000110000100011111101010100100001000111101011010101002212212212222111212111222221221121112122122111121111221212211121211112221111111111111111", "positions_angstrom": [[2.69, 5.282, 10.586], [8.64, 5.703, 7.72], [2.252, 9.78, 9.332], [5.654, 4.928, 6.91], [6.681, 10.021, 9.019], [5.338, 0.296, 8.666], [10.458, 2.998, 13.47], [3.106, 5.702, 12.148], [1.567, 4.832, 9.494], [6.353, 4.644, 8.356], [8.553, 8.902, 7.602], [1.133, 2.506, 12.455], [1.719, 0.686, 8.701], [8.377, 0.622, 12.229], [8.897, 6.113, 11.692], [9.372, 10.07, 11.533], [4.439, 9.684, 7.87], [0.422, 10.488, 11.883], [2.967, 1.622, 6.132], [2.766, 3.223, 5.821], [8.082, 9.222, 9.099], [2.188, 3.916, 8.19], [7.951, 7.776, 9.814], [1.447, 1.238, 11.52], [8.873, 7.211, 5.573], [7.969, 4.474, 8.567], [9.904, 9.843, 5.561], [2.728, 4.519, 6.774], [1.785, 1.157, 15.34], [0.227, 0.651, 6.102], [0.451, 7.987, 6.942], [4.494, 1.259, 5.638], [7.339, 2.059, 14.135], [9.169, 10.097, 9.932], [8.2, 4.268, 10.144], [3.472, 8.799, 8.833], [1.37, 1.634, 9.965], [6.443, 7.436, 11.826], [8.563, 2.838, 6.179], [2.878, 0.625, 11.964], [8.208, 5.837, 6.149], [4.579, 0.711, 10.016], [2.876, 1.287, 7.726], [5.231, 1.825, 12.333], [8.455, 3.114, 7.792], [5.592, 3.574, 6.045], [4.332, 4.884, 12.755], [9.53, 8.482, 6.388], [0.432, 0.506, 7.717], [6.58, 5.996, 6.102], [1.726, 0.815, 5.44], [0.29, 3.765, 14.824], [4.114, 5.325, 7.036], [0.811, 6.047, 8.728], [7.326, 1.817, 5.763], [8.03, 7.456, 11.396], [4.997, 9.64, 12.13], [4.525, 0.646, 11.635], [4.963, 8.133, 11.522], [1.43, 6.865, 7.476], [8.367, 0.885, 13.839], [1.761, 5.754, 6.325], [9.408, 4.649, 11.167], [0.295, 4.322, 10.408], [8.563, 4.352, 5.493], [3.782, 7.293, 12.242], [5.712, 1.647, 7.877], [4.475, 8.216, 9.975], [5.797, 2.002, 6.306], [8.356, 10.087, 14.759], [2.737, 7.598, 8.107], [9.898, 2.016, 5.798], [8.196, 3.004, 21.747], [9.67, 10.003, 23.132], [10.464, 0.055, 17.09], [9.672, 3.003, 23.132], [1.833, 8.253, 22.028], [6.929, 4.581, 19.981], [0.466, 4.751, 23.499], [2.946, 6.503, 21.744], [8.951, 8.604, 12.092], [5.667, 6.505, 21.55], [8.525, 1.254, 23.56], [3.274, 4.753, 23.558], [8.194, 6.506, 21.748], [1.625, 1.154, 19.95], [8.242, 2.924, 18.876], [9.435, 8.922, 16.191], [0.465, 8.254, 23.502], [1.384, 2.808, 17.511], [5.666, 10.003, 21.551], [3.84, 9.822, 19.483], [2.447, 6.659, 16.485], [0.495, 10.045, 19.193], [0.42, 3.002, 21.544], [5.714, 1.253, 23.507], [2.948, 3.003, 21.743], [8.526, 8.255, 23.56], [4.42, 3.002, 23.134], [0.694, 8.662, 15.025], [7.083, 1.254, 22.036], [3.273, 1.254, 23.557], [3.49, 9.002, 15.278], [7.116, 6.308, 17.903], [7.085, 4.754, 22.034], [5.485, 9.912, 18.391], [5.781, 6.424, 19.415], [0.219, 1.896, 16.221], [0.417, 10.002, 21.545], [9.642, 4.312, 19.057], [0.418, 6.504, 21.545], [8.526, 4.756, 23.559], [6.729, 2.65, 15.997], [7.081, 8.254, 22.037], [1.835, 4.751, 22.028], [1.845, 8.588, 19.917], [5.165, 3.139, 19.548], [1.996, 8.565, 16.556], [6.335, 3.13, 17.931], [4.417, 10.003, 23.135], [7.085, 1.377, 19.864], [7.772, 9.35, 17.246], [4.401, 4.936, 19.099], [7.201, 6.22, 15.966], [1.834, 1.254, 22.028], [9.67, 6.504, 23.131], [9.288, 9.179, 19.51], [5.715, 4.752, 23.504], [5.919, 7.444, 15.328], [4.418, 6.502, 23.134], [5.669, 3.002, 21.55], [7.396, 9.883, 19.119], [8.972, 6.977, 15.53], [7.018, 8.074, 19.962], [3.272, 8.253, 23.556], [4.306, 7.783, 19.263], [0.465, 1.254, 23.499], [2.591, 9.989, 17.928], [1.762, 4.641, 19.97], [4.12, 1.522, 19.239], [0.751, 3.032, 19.419], [2.945, 10.003, 21.744], [8.194, 10.004, 21.748], [5.713, 8.253, 23.509], [5.296, 1.359, 15.959], [9.34, 3.744, 12.516], [0.211, 8.017, 17.627], [9.701, 1.595, 19.198], [9.296, 6.803, 19.408], [6.13, 3.662, 12.829], [3.942, 6.753, 14.664], [2.542, 6.396, 18.947], [6.514, 4.483, 15.179], [1.912, 5.884, 13.203], [3.32, 1.508, 16.987], [2.108, 10.042, 13.888], [5.728, 9.611, 16.051], [0.598, 6.07, 14.967], [8.602, 2.479, 16.832], [9.851, 1.593, 14.108]]}, "structure_after_r2SCAN": {"cell_angstrom": [10.5, 10.5, 29.0], "elements": "O O O Si O Si Si Si Si O O O Si O O Si O O Si O Si O O Si O Si O Si O Si O O O O O Si O O Si O Si O O O O O O Si O O O O O O O Si O Si Si Si Si O Si O O O O O Si O O O O Hf O Hf Hf O O O O O O O O O Hf Hf O O O Hf O Hf O O O O Hf O Hf O O O Hf O Hf Hf O O O O Hf Hf Hf O Hf Hf O Hf O O O Hf Hf Hf O O O Hf O Hf O O O O O O O O Hf O O O O O O O Ca Ca Ca Ca O O Ca Ca Ca Ca O O", "tags": "1010011110010111110000110000100011111101010100100001000111101011010101002212212212222111212111222221221121112122122111121111221212211121211112221111111111111111", "positions_angstrom": [[2.679, 5.261, 10.592], [8.64, 5.703, 7.72], [2.246, 9.773, 9.313], [5.654, 4.928, 6.91], [6.681, 10.021, 9.019], [5.334, 0.297, 8.681], [10.407, 2.924, 13.505], [3.01, 5.69, 12.175], [1.558, 4.824, 9.498], [6.353, 4.644, 8.356], [8.553, 8.902, 7.602], [1.096, 2.428, 12.502], [1.719, 0.686, 8.701], [8.29, 0.558, 12.249], [8.88, 6.085, 11.674], [9.315, 10.037, 11.555], [4.442, 9.682, 7.877], [0.362, 10.443, 11.907], [2.967, 1.622, 6.132], [2.766, 3.223, 5.821], [8.082, 9.222, 9.099], [2.188, 3.916, 8.19], [7.93, 7.771, 9.805], [1.414, 1.171, 11.555], [8.873, 7.211, 5.573], [7.969, 4.474, 8.567], [9.904, 9.843, 5.561], [2.728, 4.519, 6.774], [1.616, 0.951, 15.391], [0.227, 0.651, 6.102], [0.451, 7.987, 6.942], [4.494, 1.259, 5.638], [7.212, 1.934, 14.194], [9.157, 10.086, 9.947], [8.213, 4.247, 10.129], [3.475, 8.794, 8.837], [1.358, 1.593, 9.996], [6.411, 7.376, 11.807], [8.563, 2.838, 6.179], [2.822, 0.503, 11.987], [8.208, 5.837, 6.149], [4.56, 0.681, 10.032], [2.876, 1.287, 7.726], [5.123, 1.784, 12.353], [8.455, 3.114, 7.792], [5.592, 3.574, 6.045], [4.165, 4.846, 12.887], [9.53, 8.482, 6.388], [0.432, 0.506, 7.717], [6.58, 5.996, 6.102], [1.726, 0.815, 5.44], [0.228, 3.672, 14.868], [4.114, 5.325, 7.036], [0.811, 6.047, 8.728], [7.326, 1.817, 5.763], [7.997, 7.419, 11.382], [4.982, 9.585, 12.13], [4.465, 0.578, 11.657], [4.929, 8.077, 11.53], [1.43, 6.865, 7.476], [8.274, 0.801, 13.868], [1.761, 5.754, 6.325], [9.399, 4.616, 11.177], [0.287, 4.308, 10.406], [8.563, 4.352, 5.493], [3.742, 7.241, 12.236], [5.712, 1.647, 7.877], [4.459, 8.187, 9.977], [5.797, 2.002, 6.306], [8.326, 9.993, 14.777], [2.737, 7.598, 8.107], [9.898, 2.016, 5.798], [7.937, 2.716, 21.849], [9.41, 9.715, 23.233], [10.262, -0.096, 17.158], [9.412, 2.715, 23.233], [1.573, 7.965, 22.13], [6.705, 4.3, 20.075], [0.206, 4.463, 23.601], [2.686, 6.215, 21.846], [8.909, 8.563, 12.09], [5.407, 6.217, 21.652], [8.265, 0.967, 23.662], [3.014, 4.465, 23.66], [7.935, 6.218, 21.85], [1.411, 0.854, 20.039], [8.038, 2.64, 18.977], [9.251, 8.792, 16.266], [0.206, 7.966, 23.604], [1.191, 2.553, 17.61], [5.406, 9.716, 21.652], [3.584, 9.562, 19.596], [2.233, 6.432, 16.514], [0.245, 9.761, 19.261], [0.16, 2.715, 21.645], [5.454, 0.965, 23.609], [2.688, 2.716, 21.845], [8.266, 7.968, 23.662], [4.16, 2.714, 23.236], [0.526, 8.494, 15.093], [6.824, 0.967, 22.137], [3.013, 0.966, 23.659], [3.323, 8.776, 15.332], [6.888, 6.071, 18.004], [6.825, 4.466, 22.136], [5.257, 9.621, 18.511], [5.532, 6.154, 19.518], [0.05, 1.705, 16.276], [0.157, 9.714, 21.646], [9.428, 4.021, 19.168], [0.158, 6.216, 21.647], [8.267, 4.468, 23.661], [6.568, 2.44, 16.091], [6.822, 7.967, 22.139], [1.575, 4.464, 22.13], [1.622, 8.324, 20.002], [4.97, 2.852, 19.641], [1.827, 8.347, 16.625], [6.145, 2.85, 18.011], [4.157, 9.715, 23.236], [6.833, 1.108, 19.96], [7.574, 9.21, 17.313], [4.182, 4.642, 19.181], [7.045, 6.023, 16.082], [1.574, 0.966, 22.13], [9.411, 6.216, 23.233], [9.045, 8.874, 19.588], [5.455, 4.465, 23.606], [5.765, 7.239, 15.431], [4.158, 6.214, 23.236], [5.41, 2.715, 21.652], [7.159, 9.614, 19.228], [8.805, 6.82, 15.652], [6.773, 7.797, 20.061], [3.013, 7.965, 23.658], [4.066, 7.498, 19.314], [0.206, 0.966, 23.601], [2.411, 9.756, 17.992], [1.53, 4.355, 20.064], [3.907, 1.256, 19.316], [0.539, 2.737, 19.529], [2.685, 9.716, 21.846], [7.934, 9.716, 21.849], [5.454, 7.965, 23.611], [5.143, 1.14, 16.017], [9.339, 3.714, 12.526], [0.058, 7.928, 17.712], [9.47, 1.298, 19.313], [9.033, 6.51, 19.606], [5.939, 3.588, 13.025], [3.789, 6.547, 14.762], [2.305, 6.111, 19.03], [6.323, 4.296, 15.3], [1.758, 5.907, 13.152], [3.142, 1.277, 17.069], [1.974, 9.846, 13.936], [5.501, 9.387, 16.198], [0.413, 5.976, 14.955], [8.445, 2.256, 16.904], [9.745, 1.538, 14.111]]}, "run_times": ["melt and quench of 2 cells with the learned potential PET-MAD, 64 runs (160 atoms): 2,224 to 5,007 s each on 4 vCPUs (AMD EPYC, Intel Xeon).", "r²SCAN relaxation, 128 runs (160 atoms): 94 to 841 s each on 16 vCPUs (AMD EPYC, Intel Xeon).", "HSE06 single point, 4 runs (160 atoms): 440 to 697 s each on 16 vCPUs (AMD EPYC, Intel Xeon)."]}